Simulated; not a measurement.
{"formula": "SrFe12O19", "space_group": "P6_3/mmc", "property": "a calculation that gave no result", "of": "the optical frequencies, with the atoms that move in each", "method": {"name": "lattice dynamics at Γ, starting from the crystal as relaxed in LAK", "program": "VASP 6.6.1", "in_general": "The harmonic frequencies at the zone centre of the primitive cell are calculated in the ground state's own method and magnetic order, for a metal or an insulator. They leave out the longitudinal shift, anharmonicity and the rest of the zone, so they can't show that a crystal is stable. Against 15 or more crystals' measurements, r²SCAN's and HSE06's highest frequency was typically 2 or 3% off, more if soft. Our DFT code gives the force constants, or VASP the forces on displaced atoms, from which our own scripts take them. The scripts impose the crystal's symmetry and the acoustic sum rule, and find the modes."}, "notes": ["Its times may leave out other runs that it had begun."], "structure": {"cell": {"a": 5.919, "c": 23.203}, "sites": [["Sr", "2c", "1/3", "2/3", 0.25], ["Fe", "2a", 0, 0, 0], ["Fe", "2b", 0, 0, 0.25], ["Fe", "4f", "1/3", "2/3", 0.5267], ["Fe", "4f", "1/3", "2/3", 0.691], ["Fe", "12k", 0.169, 0.338, 0.1094], ["O", "4e", 0, 0, 0.1516], ["O", "4f", "1/3", "2/3", 0.0555], ["O", "6h", 0.8184, 0.6368, 0.25], ["O", "12k", 0.1573, 0.3146, 0.5524], ["O", "12k", 0.4962, 0.9924, 0.1515]], "relaxed_in": "LAK", "starting_structure": "a measured one from the Crystallography Open Database"}, "notes_on_the_results": {"notes": ["It was stopped before it finished."]}, "run_times": {"this_calculation": ["VASP, LAK forces in one displaced cell for Γ phonons (64 atoms, 50 k-points, spin-polarised): 1.9 h on 16 vCPUs (AMD EPYC).", "VASP, LAK forces in one displaced cell for Γ phonons, unfinished (64 atoms, 50 k-points, spin-polarised): 4.0 h on 16 vCPUs (AMD EPYC).", "Together these used 95 vCPU-hours."]}}